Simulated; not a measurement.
{"formula": "Hf3Mo2Au", "space_group": "P4/mmm", "property": "plasma frequency and Fermi velocity", "method": {"name": "r²SCAN", "program": "The DFT code and BoltzTraP2 26.3.1", "known_error": "In our tests on 28 metals, its plasma frequencies missed the measured ones by 13% in the median and were mostly too high, most of all in the magnets Fe and FeSn, at 1.7 and 2.6 times the measured."}, "notes": ["BoltzTraP2 interpolated the bands from 440 irreducible k-points. The sums over the Fermi surface are at 300 K, without spin–orbit coupling. The plasma frequency is Drude's, unscreened. All electrons are taken to have one mean free path λ, which isn't calculated. Correlations that make electrons heavier are left out."], "structure": {"cell": {"a": 3.361, "c": 9.851}, "sites": [["Hf", "1a", 0, 0, 0], ["Hf", "2g", 0, 0, 0.3214], ["Mo", "2h", 0.5, 0.5, 0.1699], ["Au", "1d", 0.5, 0.5, 0.5]], "relaxed_in": "r²SCAN", "starting_structure": "a calculated one from the Alexandria database"}, "values": {"plasma_frequency_eV": 4.67, "rms_fermi_velocity_1e5_m_per_s": 4.31, "resistivity_times_mean_free_path_1e-16_ohm_m2": 10.4, "lowest_plasma_frequency_eV": 3.37, "highest_plasma_frequency_eV": 5.2, "resistivity_times_mean_free_path_along_best_axis_1e-16_ohm_m2": 8.43, "resistivity_times_mean_free_path_along_worst_axis_1e-16_ohm_m2": 19.7}, "ground_state": {"method": "r²SCAN", "program": "dft", "energy_above_hull_meV_per_atom": 70, "magnetic_order": "none"}, "notes_on_the_results": {"notes": ["The plasma frequency is 5.20 eV in the ab plane and 3.37 along c, with a root mean square of 4.67. On their own k-mesh, these sums have 0.83 states per eV and atom at the Fermi level.", "The resistivity times λ is 8.43 × 10⁻¹⁶ Ω m² in the ab plane and 19.7 along c, with a harmonic mean of 10.4."]}, "run_times": {"this_property": ["r²SCAN single point with band energies, 4 runs (6 atoms, 384 k-points): from 14 s (bands at 84 k-points) to 30 s (bands at 320 k-points) on 4 vCPUs (AMD EPYC), summing to 87 s.", "r²SCAN single point with band energies (6 atoms, 384 k-points, bands at 440 k-points): 11 s on 16 vCPUs (AMD EPYC).", "BoltzTraP2, band interpolation and Boltzmann transport, 3 runs (6 atoms, 8 bands): from 5 s (84 irreducible k-points) to 7 s (440 irreducible k-points) on 4 vCPUs (AMD EPYC), summing to 18 s.", "Together these used 9.9 vCPU-minutes."]}}